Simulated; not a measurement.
{"formula": "RbTlTeSe4", "space_group": "Cm", "property": "refractive index and optical absorption", "method": {"name": "r²SCAN+rVV10 by independent particles, moved to HSE06's gap, without excitons, local fields, phonons or spin–orbit coupling", "program": "dft", "known_error": "In our tests on 54 crystals with direct gaps over 1.2 eV, it missed the refractive index measured below the gap by 3% on average, while Abbe numbers were about a quarter too high, and absorption near the edge was often only half the measured."}, "notes": ["If p, d or f levels of Tl and Te form a band edge, spin–orbit coupling mixes them, which can brighten a weak or forbidden transition, though not one that parity forbids, and can shrink the spread between polarisations.", "The onsets share the error of HSE06's gap. In our tests on 150 semiconductors to which it gave 1 to 4 eV, HSE06 missed the measured gap by 0.3 eV on average, and was up to about 1 eV too narrow in ionic ones.", "Coordinates of k are in the reciprocal axes of the conventional cell.", "The remaining notes are on the crystal's structure and ground state.", "Without spin–orbit coupling, a narrow gap in r²SCAN+rVV10 of a compound of Sb, Te, Hg or Tl can be too wide as well as too narrow."], "caution": "Some of these results are doubtful; see the notes after them.", "structure": {"cell": {"a": 10.76, "b": 8.53, "c": 5.177, "beta": 116.24}, "sites": [["Rb", "2a", 0, 0, 0], ["Tl", "2a", 0.3589, 0, 0.6734], ["Te", "2a", 0.6719, 0, 0.3176], ["Se", "4b", 0.0795, 0.2661, 0.5787], ["Se", "4b", 0.2581, 0.2579, 0.0592]], "relaxed_in": "r²SCAN+rVV10", "starting_structure": "a guess, made by putting other elements into another crystal's structure, and relaxing or resizing it with learned potentials"}, "values": {"refractive_index_at_long_wavelengths": 3.14, "electronic_permittivity": 9.89, "refractive_index_at_589_nm": 3.73, "refractive_index_at_589_nm_by_polarisation": {"perpendicular to the bc plane": 3.05, "along b": 3.74, "along c": 4.35}, "birefringence_at_long_wavelengths": 0.361, "birefringence_at_589_nm": 1.296, "abbe_number": null, "onset_of_direct_absorption_at_1_per_μm_eV": 1.56, "onset_above_band_gap_eV": 0.22, "onset_of_direct_absorption_at_10_per_μm_eV": 1.74, "direct_absorption_at_589_nm_per_μm": 15, "efficiency_of_an_ideal_solar_cell_0.5_μm_thick_by_direct_absorption_percent": 25.8}, "ground_state": {"method": "r²SCAN+rVV10", "program": "dft", "energy_above_hull_meV_per_atom": 3, "magnetic_order": "none"}, "notes_on_the_results": {"notes": ["Every transition is moved up by 0.44 eV, which makes the least direct gap 1.53 eV, as in HSE06. The band gap in HSE06 is 1.34 eV, and without phonons nothing is absorbed between the two.", "The transition across r²SCAN+rVV10's least direct gap, at a point near k = (0.46, 0, 0.28), is weak: its Kane energy 2|p|²/m is 0.83 eV, as a mean over polarisations. The first transition at that point whose mean Kane energy is 1 eV or more lies 1.26 eV higher.", "Some polarisation reaches 1 per μm at 1.53 eV, and at 1.64 eV all of them do, a spread of 0.11 eV. The first polarisation lies at 9° from a and the last at 14° from c, 87° apart.", "Up to 9 eV, the mean ε₂, smoothed by 0.1 eV, has peaks of 15 at 2.9 eV and 11 at 4.9 eV.", "Light of 589 nm lies above the direct gap, so the index there is the real part of a complex one, which we haven't tested and which can change fast with the wavelength. The mean index rises by 0.0697 from 656 to 486 nm, for an Abbe number of 39.1, which doesn't count, since the crystal absorbs at or near those wavelengths.", "Sunlight (AM1.5G) offers 35.1 mA/cm² above the band gap of 1.34 eV, of which a film 500 nm thick on a mirror, with no reflection at its front, absorbs 27.0 by direct transitions. With only the radiative loss of a perfect absorber with that gap, a film's efficiency would be 25.8%.", "Spin–orbit coupling, which is left out, narrows the least direct gap by 0.06 eV, and may move the onsets by as much."]}, "run_times": {"this_property": ["HSE06 single point with band energies (7 atoms, 90 k-points, bands at 12 k-points): 55 s on 16 vCPUs (Intel Xeon).", "r²SCAN+rVV10 single point with independent-particle optics (7 atoms, 175 k-points, 89 bands, k·p interpolation between the k-points): 2.3 min on 4 vCPUs (Intel Xeon).", "r²SCAN+rVV10 single point with independent-particle optics (7 atoms, 175 k-points, 1 k-point for the optics, 12 empty bands): 93 s on 4 vCPUs (Intel Xeon).", "Together these used 30 vCPU-minutes."]}}